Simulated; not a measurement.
{"formula": "Mn2TiGa", "space_group": "Fm-3m", "property": "magnetic moments under pressure", "method": {"name": "r²SCAN, from cells of slightly less and more volume with the shape and atoms relaxed, at 0 K", "program": "dft", "known_error": "In our tests of r²SCAN on three strongly magnetic metals, the net moment's fall with pressure was within 12% of the measured one in two of them, but three times too small in YFe₂, and in 29 crystals whose d ln m/d ln V was 1 or more, another meta-GGA found no magnetic order in half, and typically differed by a factor of two in the rest."}, "notes": ["r²SCAN can give V, Cr or Mn moments that are too large, or that the real metal lacks, and may then make it far too soft. In one test, on ten metals in which a third or more of the atoms were of those elements and had at least 1 μB, three bulk moduli were 24 to 43% below the measured ones, and the rest within 18%.", "The remaining notes are on the crystal's structure and ground state.", "r²SCAN can give a metal moments that are too large, or that the real one lacks, and can choose the wrong order.", "r²SCAN's large moments on Mn made several metals' volumes over 5% too large in our tests."], "values": {"log_moment_slope_with_log_volume": 1.22, "hydrostatic_bulk_modulus_GPa": 85.5}, "structure": {"cell": {"a": 6.108}, "sites": [["Mn", "8c", 0.25, 0.25, 0.25], ["Ti", "4a", 0, 0, 0], ["Ga", "4b", 0.5, 0.5, 0.5]], "relaxed_in": "r²SCAN", "starting_structure": "a calculated one from the Open Quantum Materials Database"}, "ground_state": {"method": "r²SCAN", "program": "dft", "energy_above_hull_meV_per_atom": 15, "magnetic_order": "ferrimagnetic"}, "notes_on_the_results": {"notes": ["With 2% less and more volume (steps of 0.02 in ln V), and the shape and atoms relaxed, in the same magnetic order, the pressure changes by +1.75 and −1.67 GPa, which is a bulk modulus of 85.5 GPa.", "The integral of the spin density's size, which is 2.08 μB per atom, changes by −2.54% when squeezed and by +2.33% when stretched, so d ln m/d ln V is 1.22. The net moment changes by −0.135 and +0.121 μB per formula unit."]}, "run_times": {"this_property": ["r²SCAN relaxation in a fixed cell, 3 runs (4 atoms, 16×16×16 k-mesh, spin-polarised, 1 step): 5 to 7 s each on 16 vCPUs, summing to 19 s."]}}